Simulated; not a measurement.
{"formula": "PuBe13", "space_group": "Fm-3c", "property": "altermagnetism and spin splitting", "method": {"name": "r²SCAN", "program": "dft", "known_error": "Its classing of a given order agreed with a second analysis for all 137 antiferromagnets in our tests, so it is as sure as the calculated order and structure."}, "notes": ["In the calculated order, spins are opposed in all of the Pu–Pu pairs at 5.12 Å and in none at 7.24 Å. The real crystal's pattern can be another.", "The values leave out spin–orbit coupling.", "The remaining notes are on the crystal's structure and ground state.", "A partly filled 5f shell has several states in r²SCAN, and a calculation can end in one that is up to 0.1 eV per atom above the lowest, with another gap and another ranking of the magnetic orders. In our tests, r²SCAN's volumes for metals with moments on plutonium ran from 6% too small to 10% too large.", "The moments on plutonium are the spins alone, without the orbital moment, which opposes the spin and is usually as large or larger. The real moments on plutonium, and their order, may be quite different, and in many such metals they vanish. With five 5f electrons plutonium's real moment is about 1 μB at most, and with six it is zero, so a larger spin here doesn't mean a larger real moment.", "DFT can miss strong correlation in the 5f bands of plutonium, so the real states at the Fermi level may be quite different.", "r²SCAN can give a metal moments that are too large, or that the real one lacks, and can choose the wrong order."], "values": {"is_altermagnet": false, "largest_spin_moment_within_a_sphere_μB": 4.76}, "structure": {"cell": {"a": 10.235}, "sites": [["Pu", "8a", 0.25, 0.25, 0.25], ["Be", "8b", 0, 0, 0], ["Be", "96i", 0, 0.1138, 0.176]], "relaxed_in": "r²SCAN", "starting_structure": "a calculated one from the Materials Project"}, "ground_state": {"method": "r²SCAN", "program": "dft", "energy_above_hull_meV_per_atom": 0, "magnetic_order": "antiferromagnetic"}, "notes_on_the_results": {"notes": ["It isn't an altermagnet, since an inversion takes one spin's atoms to the other's, which makes the two spins' bands the same at every k-point. None of the orders that were searched is one."]}}